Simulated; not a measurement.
{"formula": "CsBa2SnS4", "space_group": "Cmcm", "property": "orbital make-up of the electronic states", "method": {"name": "r²SCAN+rVV10, with Löwdin's projections of the states", "program": "our DFT code", "known_error": "In our tests on 61 crystals, our DFT code and VASP agreed within 0.05 eV on a centre and 1 point on a share nine times in ten, but another choice of orbitals often changes a share by 10 to 60% of itself, and typically moves a centre by 0.1 eV, or by 0.3 for an early metal's d and 0.7 for a metal's p."}, "notes": ["Our DFT code projects the states on free atoms' orbitals, made orthogonal by Löwdin's method, and our own script averages over energy, so counts and shares are approximate.", "A shell's centre is the mean energy of the middle 80% of its filled states, over all its element's atoms, and its marks are the means around their 10% and 90% points. Its count includes its share of the bonds, so a formally empty shell has one too.", "Energies are from the Fermi level, and states are counted down to −17 eV. A shell may have gaps between its marks, so its centre is a mean and needn't be a level. Weight in a distant band can pull a mark far out, and the centre too.", "Densities of states are of both spins, and are converged to about 5%, except beside narrow peaks and in dips. Those at the Fermi level are averaged over about 0.1 eV, so beside a steep edge they take in its tail.", "The empty d shell of Cs isn't projected on, though those of Ca, Sr and Ba are. So the other atoms' figures take in part of that weight, and can read up to about a fifth higher than they would beside one of those three.", "The rest of the states lies in shells that aren't named, such as most elements' outer s, or in no orbital, as between the atoms. Most metals' empty p shells aren't projected on, so their neighbours' counts and shares take in part of that weight.", "The empty d shell of Ba is projected on for the shares, and not for the counts.", "The d shell of Ba is wide enough to take in part of the neighbours' states, so its weight at the Fermi level can be too high.", "These states are calculated without spin–orbit coupling, which would split Ba 5p, Cs 5p and Sn 5p."], "structure": {"cell": {"a": 4.692, "b": 15.336, "c": 15.051}, "sites": [["Cs", "4c", 0, 0.1091, 0.25], ["Ba", "8f", 0, 0.3723, 0.042], ["Sn", "4c", 0, 0.8479, 0.25], ["S", "4a", 0, 0, 0], ["S", "4c", 0, 0.4159, 0.25], ["S", "8f", 0, 0.2524, 0.6232]], "relaxed_in": "r²SCAN+rVV10", "starting_structure": "a calculated one from the Alexandria database"}, "values": {"filled_shells": {"Cs 5p": {"electrons_per_atom": 6.0, "centre_eV": -9.13, "lower_mark_eV": -9.3, "upper_mark_eV": -9.0}, "Ba 5p": {"electrons_per_atom": 6.0, "centre_eV": -13.29, "lower_mark_eV": -14.0, "upper_mark_eV": -12.2}, "Sn 5s": {"electrons_per_atom": 1.4, "centre_eV": -7.81, "lower_mark_eV": -14.0, "upper_mark_eV": -1.1}, "Sn 5p": {"electrons_per_atom": 2.1, "centre_eV": null, "lower_mark_eV": null, "upper_mark_eV": -2.0}, "S 3p": {"electrons_per_atom": 5.1, "centre_eV": -2.77, "lower_mark_eV": -5.2, "upper_mark_eV": -1.7}}, "states_at_the_fermi_level_per_eV_per_atom": 0.052, "mean_states_per_eV_per_atom_in_ranges_from_the_fermi_level": {"−1.5 to 0 eV": 0.082, "−0.3 to 0 eV": 0.053, "0 to 0.3 eV": 0.053, "0 to 1.5 eV": 0.083}, "shares_at_the_fermi_level_percent": {"S 3p": 41, "Sn 5s": 27, "Sn 5p": 17, "Ba 5d": 4, "the rest": 11}, "states_at_the_fermi_level_per_eV_per_atom_of_its_element": {"Ba 5d": 0.008, "Sn 5s": 0.11, "Sn 5p": 0.072, "S 3p": 0.043}}, "ground_state": {"method": "r²SCAN+rVV10", "program": "our DFT code", "energy_above_hull_meV_per_atom": 69, "magnetic_order": "none"}, "notes_on_the_results": {"notes": ["Part of Sn 5p lies far down, among the s bands, which pull its lower mark down to −13.7 eV, and can pull its centre too, which comes out at −6.08 eV, so neither is given as a value.", "Within 1.5 eV of the Fermi level the density of states, per eV and atom and averaged over about 0.1 eV, is highest (0.20) at +1.40 eV. Within 1.5 eV of the Fermi level it is lowest (0.052) at the Fermi level."]}, "run_times": {"this_property": ["Our DFT code, r²SCAN+rVV10 single point with density of states, 2 runs (16 atoms, 192 k-points, 1,125-point k-mesh for the density of states): 1.7 min each on 16 vCPUs (Intel Xeon).", "Of these, the runs added for the analysis of the shells (methods run: r²SCAN+rVV10) used 27 vCPU-minutes.", "Of these, the runs added for the analysis of the Fermi level (methods run: r²SCAN+rVV10) used 27 vCPU-minutes.", "A calculation may also rest on runs that weren't added for it."]}}